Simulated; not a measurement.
{"formula": "GdSeI", "space_group": "Pmmn", "property": "Bader charges", "method": {"name": "r²SCAN+rVV10, with Bader's analysis of the density", "program": "our DFT code", "known_error": "In our tests on over 100 crystals, our DFT code's and VASP's mean charges of an element differed by 0.01 e in the median, and by about 0.3 e at most, in perchlorates, where our DFT code's match a calculation with all the electrons."}, "notes": ["A Bader charge is not an oxidation state: in a salt it's usually smaller, and in an alloy it also counts how the atoms share the space.", "Our own script averages the atoms' charges, and gives any maximum of the density on a bond between two like atoms of a non-metal or metalloid to those atoms.", "The values leave out spin–orbit coupling.", "The remaining notes are on the crystal's structure and ground state.", "The gap in r²SCAN+rVV10 is typically 20 to 30% too narrow, by our tests.", "With spin–orbit coupling a gap in r²SCAN+rVV10 is usually too narrow, so it needn't be nearer the real one than the gap without.", "r²SCAN+rVV10 can choose the wrong magnetic order, or give one to a crystal that really has none."], "structure": {"origin_choice": 2, "cell": {"a": 4.282, "b": 5.677, "c": 8.869}, "sites": [["Gd", "2a", 0.25, 0.25, 0.1294], ["Se", "2b", 0.25, 0.75, 0.0891], ["I", "2b", 0.25, 0.75, 0.6245]], "relaxed_in": "r²SCAN+rVV10", "starting_structure": "a calculated one, made by putting other elements into a structure from the Materials Project or the Crystallography Open Database and relaxing it with the learned potential PET-OMat"}, "values": {"mean_charges_e": {"Gd": 1.87, "Se": -1.24, "I": -0.63}, "mean_basin_volumes_Å3": {"Gd": 17.8, "Se": 37.5, "I": 51.7}}, "ground_state": {"method": "r²SCAN+rVV10", "program": "our DFT code", "energy_above_hull_meV_per_atom": 7, "magnetic_order": "antiferromagnetic"}, "run_times": {"this_property": ["Our DFT code, r²SCAN+rVV10 single point with Bader charges (12 atoms, 108 k-points, spin-polarised): 51 s on 16 vCPUs (Intel Xeon)."]}}